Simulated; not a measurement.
{"step": "CH3OH* + O* → CH3O* + OH*", "face": "Ru(0001)", "about": "Part of a network of reactions for the thermal atomic layer deposition of Ru on itself. The slab was cut from the crystal at rev-vdW-DF2's lattice (a = 2.711, c = 4.276 Å), and is 6.4 Å thick, with its lowest 50% of atoms held. In rev-vdW-DF2's tests of this slab with Cl, CO and an adatom, a finer k-mesh than the energies' moved an energy of adsorption by up to 0.01 eV (0.5%), a wider cell (where the site was the same) by 0.01 eV (0.6%), and more held layers by 0.07 eV (3.3%), where the percentages are of those energies' mean size.", "method": "Plane-wave PAW DFT in our DFT code. rev-vdW-DF2 made the structures and vibrations, from starts that learned potentials proposed, and r²SCAN+rVV10, optB88-vdW and RPBE are single points on those structures. optB88-vdW is close kin to rev-vdW-DF2, so their agreement shows little, and RPBE has no dispersion, so it binds large fragments too weakly. A star marks what is adsorbed. Each fragment is alone in its cell on a clean face, where a film that grows is crowded and rough. Energies are electronic, with no zero-point energy unless they say so. The slab is Ru64, with its lowest 32 atoms held, in a cell of 1.02 nm² by 22.5 Å, with a dipole correction. Its k-mesh is 2×2 shifted for structures and 3×3 shifted for energies, which are extrapolated from a Gaussian smearing of 0.2 eV. Each energy had a search for lower electronic states. rev-vdW-DF2's also tested for a magnet, and the other methods have spin only where it found one. Wavenumbers are with the slab held still, so by the reduced mass the stretch of a bond to one of its atoms is too low, by up to about half where that atom is much the lighter. Reactants and products are each at their lowest found, and apart, from runs that aren't among those timed here. Atoms count as bonded within 1.22 times the sum of their covalent radii plus 0.1 Å, and hollows of different stacking aren't told apart.", "search": "The learned potential PET-MAD began 18 scans and 40 guesses with the bonds half made, and refined the lowest, which it also tried at 24 other places. Another learned potential climbed from 32 copies of the lowest tops. DFT tried 3 of the lowest paths, and a lower one may exist. Moves between sites and conformers are taken to be faster than the step. One calculator jumped between all these structures, which is the likely cause of any warning on its trajectory's energy.", "known_errors": ["Against 15 barriers of small molecules on Ru, Rh, Ir and NiAl, derived from measurements (three are those of functionals that match molecular beams, one of them RPBE), the mean absolute error was 0.41 eV (46% of the mean size) in rev-vdW-DF2, 0.50 (55%) in r²SCAN+rVV10, 0.35 (39%) in optB88-vdW and 0.16 (18%) in RPBE. On average rev-vdW-DF2 put the 7 from the gas 0.56 eV (77%) too low, the 5 splittings on the surface 0.29 eV (31%) too low and the 3 recombinations 0.28 eV (22%) too high. In rev-vdW-DF2, 29 differences between them of over 0.2 eV (0.87 on average) were 58% off, and 86% had the right sign. So rev-vdW-DF2 missed our pass mark (0.2 eV and 25%, with differences under 50% off and 85% right in sign). RPBE met it. Trends between faces are barely tested. No measured case had a halogen, a precursor or a large ligand, or was on Mo or a silicide.", "A random 162 steps were searched again on PET-MAD alone, about three times as hard and from another seed. In rev-vdW-DF2 its top was over 0.1 eV lower (about 14% of a typical barrier) in 24, and that much higher in 11. Only 10 of the lower ones were converged saddles that lead to the products, and those were at most 0.5 eV lower.", "As a test of the program alone, VASP made r²SCAN+rVV10 single points on the same structures for 1099 steps of smaller fragments without spin. Its barriers differed from our DFT code's by a mean 0.004 eV (0.6% of their mean size), and by at most 0.03."], "outcome": "The top is a saddle that was converged on DFT's forces, with a negative curvature along its mode. DFT relaxations from its two sides gave the structures before and after it. Those could stop at 0.05 eV/Å, so either may be a shelf and no true minimum.", "top_above_the_reactants_eV": {"rev-vdW-DF2": 0.47, "r²SCAN+rVV10": 0.56, "optB88-vdW": 0.48, "RPBE": 0.53, "range": "0.09 eV, 18% of their mean size (0.09 eV without RPBE)"}, "reaction_energy_eV": {"rev-vdW-DF2": 0.04, "r²SCAN+rVV10": 0.04, "optB88-vdW": 0.05, "RPBE": 0.21, "range": "0.17 eV, of values near zero (0.01 eV without RPBE)", "signs": "agree"}, "rates": {"about": "By transition-state theory, at kT/h over the highest in free energy of the top and the two sides, with no tunnelling, diffusion or count of equivalent paths. Where two fragments meet, a constant is per site, and is to be multiplied by both coverages. The adsorbate's atoms vibrate harmonically on a rigid slab, with imaginary modes and those under 50 cm⁻¹ raised to that, which understates the entropy of what is loosely bound.", "°C": [200, 300, 400], "forward": {"rev-vdW-DF2_zero_point_change_to_the_top_eV": -0.14, "rev-vdW-DF2_prefactor_over_the_top_at_300_°C_per_s": "1.9e+12", "log10_rate_constant_per_s": {"rev-vdW-DF2": [8.7, 9.3, 9.8], "r²SCAN+rVV10": [7.8, 8.6, 9.1], "optB88-vdW": [8.6, 9.3, 9.7], "RPBE": [8.1, 8.8, 9.4], "range": [0.9, 0.7, 0.7], "range_without_RPBE": [0.9, 0.7, 0.7]}}, "backward": {"rev-vdW-DF2_zero_point_change_to_the_top_eV": -0.1, "rev-vdW-DF2_prefactor_over_the_top_at_300_°C_per_s": "4.7e+12", "log10_rate_constant_per_s": {"rev-vdW-DF2": [9.1, 9.7, 10.2], "r²SCAN+rVV10": [8.2, 9.0, 9.5], "optB88-vdW": [9.2, 9.8, 10.2], "RPBE": [10.4, 10.8, 11.0], "range": [2.2, 1.8, 1.5], "range_without_RPBE": [1.0, 0.8, 0.7]}}}, "in_rev-vdW-DF2": {"apart": {"CH3OH*": "O to 1 Ru", "O*": "O to 3 Ru", "CH3O*": "O to 3 Ru", "OH*": "O to 3 Ru"}, "along_the_path": {"before": {"eV_against_the_top_on_the_structures_mesh": -0.31, "parting_O5–H6_Å": 0.99, "forming_H6–O7_Å": 1.88, "bonded": "O to 1 Ru; O to 3 Ru"}, "top": {"eV_against_the_top_on_the_structures_mesh": 0.0, "parting_O5–H6_Å": 1.28, "forming_H6–O7_Å": 1.17, "bonded": "O to 1 Ru; O to 2 Ru"}, "after": {"eV_against_the_top_on_the_structures_mesh": -0.05, "parting_O5–H6_Å": 1.66, "forming_H6–O7_Å": 1.01, "bonded": "O to 1 Ru; O to 2 Ru"}}, "at_the_top": {"bonds_to_the_slab_Å": {"O5–Ru(s)": [2.07], "O7–Ru(s)": [2.07, 2.07]}, "own_bonds_Å": {"C1–H2": 1.1, "C1–H3": 1.11, "C1–H4": 1.1, "C1–O5": 1.42, "H6–O7": 1.17}, "bader_charge_e": -0.91, "bader_charges_e": {"C1": 0.49, "H2": 0.01, "H3": -0.0, "H4": 0.02, "O5": -1.04, "H6": 0.6, "O7": -0.99}, "work_function_eV": {"clean": 5.3, "with_it": 4.99}, "d_band_centre_of_the_bonded_atoms_when_clean_eV": -1.46, "largest_move_of_a_slab_atom_Å": 0.06, "wavenumbers_cm-1": "762i 53 127 158 186 205 280 384 517 608 1012 1111 1125 1215 1406 1416 1421 1460 2842 2938 2980", "structure_Å": "C1 0.00 0.00 2.99; H2 -0.92 -0.61 2.93; H3 -0.26 1.05 2.76; H4 0.41 -0.06 4.02; O5 0.97 -0.50 2.08; H6 2.06 0.18 2.03; O7 2.97 0.74 1.58; Ru(s) 0.63 -0.61 0.05; Ru(s) 3.40 -0.56 0.02; Ru(s) 2.06 1.76 0.03"}}, "run_times": ["a search for a fragment's poses with the learned potential PET-MAD (70 atoms): 134 s on 16 vCPUs (AMD EPYC).", "a search for a step's saddles with the learned potential PET-MAD (71 atoms): 963 s on 16 vCPUs (AMD EPYC).", "rev-vdW-DF2 search for a saddle and its ends in our DFT code, with the learned potential PET-MAD choosing the steps, 2 runs (71 atoms): 343 to 671 s each on 16 vCPUs (AMD EPYC).", "rev-vdW-DF2 relaxation of a slab in our DFT code (64 atoms): 29 s on 16 vCPUs (AMD EPYC).", "rev-vdW-DF2 single point on a slab in our DFT code, with a search for lower electronic states, 3 runs (64 to 71 atoms): 16 to 408 s each on 16 vCPUs (AMD EPYC).", "r²SCAN+rVV10 single point on a slab in our DFT code, with a search for lower electronic states, 2 runs (64 to 71 atoms): 130 to 165 s each on 16 vCPUs (AMD EPYC).", "optB88-vdW single point on a slab in our DFT code, with a search for lower electronic states, 2 runs (64 to 71 atoms): 32 to 72 s each on 16 vCPUs (AMD EPYC).", "RPBE single point on a slab in our DFT code, with a search for lower electronic states, 2 runs (64 to 71 atoms): 24 to 39 s each on 16 vCPUs (AMD EPYC).", "searches for saddles and their ends with a learned potential, and not DFT (71 atoms): 13 s on one shared H100.", "rev-vdW-DF2 force constants of an adsorbate by finite differences in our DFT code, 2 runs (71 atoms): 288 to 427 s each on 16 vCPUs (AMD EPYC)."]}